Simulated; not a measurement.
{"formula": "SbF5", "space_group": "C2/c", "property": "phonon spectrum", "method": {"name": "harmonic phonons by finite displacements in r²SCAN+rVV10", "program": "The DFT code for the forces and phonopy 4.13 for the interpolation, with our own scripts for the force constants and sums", "known_error": "In our tests of r²SCAN on insulators without moments, the highest optical frequency at Γ, without any longitudinal shift, was typically 1.3% from the measured one (91 crystals) and the entropy at 298 K 1.2% (62), with nine in ten within about 6 and 4%, but one soft polar mode was 30% too low."}, "notes": ["The force constants are from frozen waves at 12 distinct wavevectors, on a superlattice that is at least 15 Å across.", "The LO–TO splitting is from Born charges and ε∞ found by perturbation theory with r²SCAN.", "The optical frequencies at Γ are without the shift of the longitudinal modes.", "The sums over the modes are given whether or not the crystal survives to each temperature, and leave out anharmonicity and thermal expansion.", "An instability between the calculated wavevectors could be missed, as could a weak one to a uniform strain.", "The Debye temperature is that of a Debye spectrum with the same mean frequency, and can lie far from the usual one, which rests on the sound waves.", "The dispersion's lines are in the reciprocal axes of the conventional cell, and run from Γ up to the wave that doubles the primitive cell. A point with * is interpolated, which is least sure for the lowest branches, and can make a real mode imaginary. At ζ = 0 the longitudinal modes have their shift for that direction.", "Wavevectors q are in the reciprocal axes of the conventional cell.", "The values leave out spin–orbit coupling.", "The remaining notes are on the crystal's structure and ground state.", "The gap of a halide in r²SCAN+rVV10 is typically 25 to 35% too narrow, by our tests."], "caution": "The crystal's structure or ground state is in some doubt; see the notes after the results.", "structure": {"cell": {"a": 9.496, "b": 4.891, "c": 7.557, "beta": 113.87}, "sites": [["Sb", "4a", 0, 0, 0], ["F", "4e", 0, 0.1543, 0.25], ["F", "8f", 0.0925, 0.314, 0.959], ["F", "8f", 0.1924, 0.1523, 0.6382]], "relaxed_in": "r²SCAN+rVV10", "starting_structure": "a calculated one from the Alexandria database"}, "values": {"has_imaginary_modes": false, "highest_frequency_cm-1": 749, "optical_frequencies_at_gamma_cm-1": [70, 75, 84, 104, 121, 121, 137, 150, 157, 171, 180, 186, 203, 227, 246, 249, 264, 264, 301, 304, 310, 336, 380, 464, 500, 619, 622, 665, 666, 704, 708, 709, 720], "highest_longitudinal_frequency_at_gamma_cm-1": 749, "frequencies_at_zone_boundary_cm-1": {"q = (0, 0, 1/2)": [40, 40, 44, 44, 102, 102, 109, 109, 131, 131, 140, 140, 180, 180, 228, 228, 236, 236, 264, 264, 293, 293, 306, 306, 351, 351, 522, 522, 620, 620, 666, 666, 706, 706, 722, 722], "q = (1/2, 1/2, 0)": [43, 51, 68, 73, 81, 84, 95, 99, 133, 144, 147, 148, 149, 177, 179, 208, 249, 256, 263, 269, 284, 288, 296, 298, 339, 390, 465, 487, 621, 631, 666, 667, 710, 713, 716, 740], "q = (1, 0, 0)": [45, 50, 66, 72, 82, 82, 93, 110, 135, 142, 156, 159, 170, 175, 178, 205, 238, 239, 259, 262, 294, 295, 301, 302, 337, 383, 464, 503, 621, 625, 665, 666, 705, 713, 718, 745], "q = (1, 0, 1/2)": [51, 51, 61, 61, 99, 99, 108, 108, 133, 133, 148, 148, 173, 173, 231, 231, 232, 232, 267, 267, 284, 284, 301, 301, 351, 351, 488, 488, 622, 622, 666, 666, 710, 710, 732, 732], "q = (1/2, 1/2, 1/2)": [58, 62, 65, 68, 76, 95, 103, 109, 131, 137, 138, 151, 156, 156, 232, 238, 251, 253, 264, 264, 276, 282, 290, 298, 357, 358, 479, 483, 621, 631, 666, 667, 710, 714, 726, 728]}, "dispersion_cm-1": {"(ζ, 0, 0)": {"ζ = 0": [0, 0, 0, 70, 75, 84, 104, 121, 121, 137, 150, 157, 171, 180, 186, 204, 227, 246, 249, 264, 301, 301, 304, 310, 336, 380, 464, 500, 619, 622, 665, 666, 705, 709, 720, 749], "ζ = 1/2*": [27, 35, 49, 70, 77, 88, 101, 106, 134, 139, 150, 157, 173, 177, 183, 205, 233, 242, 253, 263, 296, 299, 304, 305, 336, 381, 464, 503, 621, 622, 665, 665, 705, 713, 717, 747], "ζ = 1": [45, 50, 66, 72, 82, 82, 93, 110, 135, 142, 156, 159, 170, 175, 178, 205, 238, 239, 259, 262, 294, 295, 301, 302, 337, 383, 464, 503, 621, 625, 665, 666, 705, 713, 718, 745]}, "(0, ζ, 0)": {"ζ = 0": [0, 0, 0, 70, 75, 84, 104, 121, 121, 137, 151, 157, 171, 180, 186, 203, 246, 246, 252, 264, 264, 303, 304, 310, 336, 403, 464, 500, 619, 622, 665, 666, 704, 708, 717, 747], "ζ = 1/2*": [43, 55, 62, 74, 82, 86, 96, 98, 135, 139, 146, 149, 152, 177, 179, 208, 252, 256, 263, 268, 279, 292, 295, 298, 339, 391, 464, 486, 624, 626, 666, 666, 712, 714, 719, 736], "ζ = 1": [45, 50, 66, 72, 82, 82, 93, 110, 135, 142, 156, 159, 170, 175, 178, 205, 238, 239, 259, 262, 294, 295, 301, 302, 337, 383, 464, 503, 621, 625, 665, 666, 705, 713, 718, 745]}, "(0, 0, ζ)": {"ζ = 0": [0, 0, 0, 70, 75, 84, 104, 121, 121, 137, 150, 171, 180, 186, 202, 227, 236, 249, 253, 264, 285, 301, 304, 310, 336, 380, 500, 540, 619, 622, 665, 666, 704, 709, 720, 725], "ζ = 1/4*": [19, 23, 54, 58, 68, 97, 105, 121, 126, 135, 138, 167, 175, 181, 215, 229, 238, 243, 256, 265, 287, 299, 304, 309, 339, 370, 508, 535, 619, 621, 666, 666, 705, 708, 721, 724], "ζ = 1/2": [40, 40, 44, 44, 102, 102, 109, 109, 131, 131, 140, 140, 180, 180, 228, 228, 236, 236, 264, 264, 293, 293, 306, 306, 351, 351, 522, 522, 620, 620, 666, 666, 706, 706, 722, 722]}}, "density_of_states": {"bin_width_cm-1": 40, "percent_of_modes": [1, 11, 9, 12, 6, 6, 11, 10, 3, 2, 0, 2, 3, 0, 0, 6, 6, 7, 4]}, "mean_frequency_cm-1": 313, "mean_frequency_by_element_cm-1": {"Sb": 234, "F": 329}, "debye_temperature_of_the_mean_frequency_K": 600, "widest_gap_cm-1": 61, "branch_groups": [{"branches": 24, "range_cm-1": [0, 309], "kinetic_energy_percent": {"F": 81, "Sb": 19}}, {"branches": 2, "range_cm-1": [336, 403], "kinetic_energy_percent": {"F": 81, "Sb": 19}}, {"branches": 2, "range_cm-1": [464, 558], "kinetic_energy_percent": {"F": 96}}, {"branches": 2, "range_cm-1": [619, 631], "kinetic_energy_percent": {"F": 100}}, {"branches": 2, "range_cm-1": [665, 667], "kinetic_energy_percent": {"F": 100}}, {"branches": 4, "range_cm-1": [704, 749], "kinetic_energy_percent": {"F": 77, "Sb": 23}}], "zero_point_energy_meV_per_atom": 58.2, "vibrational_free_energy_meV_per_atom": {"50 K": 58, "100 K": 55, "200 K": 41, "298 K": 19, "600 K": -86, "1000 K": -281}, "vibrational_entropy_J_per_K_mol_atoms": {"50 K": 3.0, "100 K": 8.3, "200 K": 17.8, "298 K": 25.1, "600 K": 40.4, "1000 K": 52.7}, "isochoric_heat_capacity_J_per_K_mol_atoms": {"50 K": 5.1, "100 K": 10.6, "200 K": 16.7, "298 K": 19.9, "600 K": 23.3, "1000 K": 24.3}, "isochoric_specific_heat_at_298_K_J_per_g_K": 0.551, "mean_on_site_force_constant_N_per_m": {"Sb": 777, "F": 175}, "rms_displacement_along_one_axis_at_298_K_Å": {"Sb": 0.11, "F": 0.146}, "rms_displacement_along_one_axis_at_0_K_Å": {"Sb": 0.038, "F": 0.069}, "rms_displacement_by_axis_at_298_K_Å": {"Sb": {"a": 0.111, "b": 0.122, "c": 0.086}, "F": {"a": 0.146, "b": 0.15, "c": 0.14}}}, "ground_state": {"method": "r²SCAN+rVV10", "program": "dft", "energy_above_hull_meV_per_atom": 0, "magnetic_order": "none"}, "notes_on_the_results": {"notes": ["The zone's boundary is listed only where a wave doubles the cell. The softest mode there has 52% of its kinetic energy on Sb and 48% on F. F moves furthest.", "The remaining notes are on the crystal's structure and ground state.", "The crystal's relaxation moved far from the starting structure."]}, "run_times": {"this_property": ["r²SCAN+rVV10 single point, 23 runs (12 atoms, 96 k-points): 17 to 40 s each on 4 vCPUs (AMD EPYC), summing to 9.9 min.", "r²SCAN+rVV10 single point, 50 runs (24 atoms, 48 k-points): 9 to 16 s each on 16 vCPUs (AMD EPYC), summing to 9.6 min.", "r²SCAN+rVV10 single point, 102 runs: from 6 s (24 atoms, 48 k-points) to 65 s (72 atoms, 16 k-points) on 16 vCPUs, summing to 39 min.", "r²SCAN DFPT permittivity and Born charges with their ground state (12 atoms, 60 k-points, further k-points of its own for the field's response): 13 s on 16 vCPUs (AMD EPYC).", "phonopy, phonon spectrum and thermal properties from given force constants (12 atoms): 7 s on 4 vCPUs (AMD EPYC).", "phonopy, phonon density of states from given force constants (12 atoms): 7 s on 4 vCPUs (Intel Xeon).", "phonopy, phonon dispersion from given force constants (12 atoms): 1 s on 4 vCPUs (AMD EPYC).", "Together these used 14 vCPU-hours."]}}